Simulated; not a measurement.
{"material": "amorphous Y₀.₆Ga₀.₄O₀.₉₁N₀.₃₉ on 4H-SiC", "family": "amorphous insulators on GaN and silicon carbide", "design": {"channel": "4H-SiC", "host": "Y", "guest": "Ga", "share": 0.4, "nitrogen": 0.3}, "what": "one periodic stack of amorphous Y₀.₆Ga₀.₄O₀.₉₁N₀.₃₉ and 4H-SiC(0001), with two interfaces", "formula": "Ga18Y27C120H24N21O48Si120", "method": "Quenched from the melt with the learned potential PET-MAD, and partly relaxed in r²SCAN with the channel's inner planes held. The barriers use this stack's line-up, HSE06 edges for the channel, and dielectric-dependent PBE0 edges for the vibrating glass. The channel is two mirrored halves, whose backs are capped with hydrogen and face each other across a gap.", "check_against_measurements": {"summary": "Barriers for holes were compared with 18 photoemission values from three groups, mostly of simple oxides on GaN. A change of insulator within one group's values was 0.63 eV off, against 1.03 eV for predicting no change, but among the metal oxides alone it was hardly better than predicting no change. Barriers for electrons failed the same check (1.6 eV off, no better than no change), and oxynitrides, the interface's own dipole and the other properties are unchecked.", "properties": {"barrier for holes": {"bar": "missed, with an error in a change of 0.63 eV, where 0.5 was allowed and predicting no change gives 1.03", "least_change_taken_as_resolved": "0.65 eV"}}, "failed": {"barrier for electrons": "an error in a change of 1.63 eV, against a bar of 0.50 and 1.60 for predicting no change"}}, "known_limit": "Against 12 measured cases on GaN and SiC, ten of this method's conduction edges were within about 0.8 eV, as often high as low. MgO's was about 3 eV too low, and that of an oxide of Al and Ti 1.5 eV too high. So a change in the barrier for electrons between insulators was no better than predicting none.", "caveats": ["By our own rule, a cell is partly crystallised if its cations' strongest Bragg peak is over half a perfect crystal's. Glassy ones have 0.15 to 0.4 of it, and some lie between.", "The hybrid's gaps of these glasses can miss those of real films by about 2 eV either way. Silica's is 9.9 eV against a measured 8.9 (Afanas'ev and Stesmans, 2000), and MgO's barriers on GaN are 2.3 eV for holes and 0.1 for electrons, against a measured 1.2 and 2.8 (Supardan and colleagues, 2019)."], "quench_ps": 13.8, "partly_crystallised": false, "strongest_bragg_peak_of_the_cations": 0.223, "barriers_ev": {"electrons": -0.09, "holes": 0.763}, "r2scan_gap_at_one_k_point_ev": 0.063, "largest_force_left_ev_angstrom": 0.074, "structure_from_learned_potential": {"lattice_angstrom": [[9.228, 5.328, 0.0], [-9.228, 5.328, 0.0], [0.0, 0.0, 46.89]], "sites_fractional": [["Si", 0.9946, 0.4957, 0.5837], ["Si", 0.1633, 0.831, 0.5832], ["Si", 0.9949, 0.996, 0.5873], ["Si", 0.1669, 0.3323, 0.5851], ["Si", 0.3303, 0.6662, 0.5843], ["Si", 0.3262, 0.1636, 0.5852], ["Si", 0.4966, 0.4967, 0.5839], ["Si", 0.664, 0.8298, 0.5863], ["Si", 0.4961, 0.0024, 0.586], ["Si", 0.6626, 0.3295, 0.5824], ["Si", 0.8317, 0.6648, 0.5817], ["Si", 0.8294, 0.1631, 0.5842], ["C", 0.1626, 0.6627, 0.5711], ["C", 0.3298, 0.999, 0.5708], ["C", 0.1613, 0.1639, 0.5717], ["C", 0.3316, 0.4997, 0.5709], ["C", 0.4983, 0.8339, 0.5722], ["C", 0.4954, 0.33, 0.5711], ["C", 0.6632, 0.6643, 0.5708], ["C", 0.8298, 0.9957, 0.5721], ["C", 0.6642, 0.1648, 0.5704], ["C", 0.8301, 0.4963, 0.5699], ["C", 0.9977, 0.8327, 0.5704], ["C", 0.9987, 0.3313, 0.5714], ["Si", 0.1662, 0.666, 0.5307], ["Si", 0.3329, 0.0001, 0.5309], ["Si", 0.1652, 0.1656, 0.5314], ["Si", 0.333, 0.4999, 0.5308], ["Si", 0.5001, 0.8339, 0.5315], ["Si", 0.4987, 0.3324, 0.5307], ["Si", 0.6657, 0.6667, 0.5307], ["Si", 0.8328, 0.9988, 0.5315], ["Si", 0.666, 0.1658, 0.5306], ["Si", 0.8329, 0.4991, 0.53], ["Si", 1.0, 0.8343, 0.5306], ["Si", 1.0, 0.3328, 0.531], ["C", 0.1667, 0.5, 0.5174], ["C", 0.3333, 0.8333, 0.5174], ["C", 0.1667, 1.0, 0.5174], ["C", 0.3333, 0.3333, 0.5174], ["C", 0.5, 0.6667, 0.5174], ["C", 0.5, 0.1667, 0.5174], ["C", 0.6667, 0.5, 0.5174], ["C", 0.8333, 0.8333, 0.5174], ["C", 0.6667, 1.0, 0.5174], ["C", 0.8333, 0.3333, 0.5174], ["C", 0.0, 0.6667, 0.5174], ["C", 0.0, 0.1667, 0.5174], ["Si", 0.1667, 0.5, 0.477], ["Si", 0.3333, 0.8333, 0.477], ["Si", 0.1667, 1.0, 0.477], ["Si", 0.3333, 0.3333, 0.477], ["Si", 0.5, 0.6667, 0.477], ["Si", 0.5, 0.1667, 0.477], ["Si", 0.6667, 0.5, 0.477], ["Si", 0.8333, 0.8333, 0.477], ["Si", 0.6667, 1.0, 0.477], ["Si", 0.8333, 0.3333, 0.477], ["Si", 0.0, 0.6667, 0.477], ["Si", 0.0, 0.1667, 0.477], ["C", 0.1667, 0.6667, 0.4636], ["C", 0.3333, 0.0, 0.4636], ["C", 0.1667, 0.1667, 0.4636], ["C", 0.3333, 0.5, 0.4636], ["C", 0.5, 0.8333, 0.4636], ["C", 0.5, 0.3333, 0.4636], ["C", 0.6667, 0.6667, 0.4636], ["C", 0.8333, 0.0, 0.4636], ["C", 0.6667, 0.1667, 0.4636], ["C", 0.8333, 0.5, 0.4636], ["C", 0.0, 0.8333, 0.4636], ["C", 0.0, 0.3333, 0.4636], ["Si", 0.1667, 0.6667, 0.4233], ["Si", 0.3333, 0.0, 0.4233], ["Si", 0.1667, 0.1667, 0.4233], ["Si", 0.3333, 0.5, 0.4233], ["Si", 0.5, 0.8333, 0.4233], ["Si", 0.5, 0.3333, 0.4233], ["Si", 0.6667, 0.6667, 0.4233], ["Si", 0.8333, 0.0, 0.4233], ["Si", 0.6667, 0.1667, 0.4233], ["Si", 0.8333, 0.5, 0.4233], ["Si", 0.0, 0.8333, 0.4233], ["Si", 0.0, 0.3333, 0.4233], ["C", 1.0, 0.5, 0.41], ["C", 0.1667, 0.8333, 0.41], ["C", 0.0, 0.0, 0.41], ["C", 0.1667, 0.3333, 0.41], ["C", 0.3333, 0.6667, 0.41], ["C", 0.3333, 0.1667, 0.41], ["C", 0.5, 0.5, 0.41], ["C", 0.6667, 0.8333, 0.41], ["C", 0.5, 1.0, 0.41], ["C", 0.6667, 0.3333, 0.41], ["C", 0.8333, 0.6667, 0.41], ["C", 0.8333, 0.1667, 0.41], ["Si", 1.0, 0.5, 0.3696], ["Si", 0.1667, 0.8333, 0.3696], ["Si", 0.0, 0.0, 0.3696], ["Si", 0.1667, 0.3333, 0.3696], ["Si", 0.3333, 0.6667, 0.3696], ["Si", 0.3333, 0.1667, 0.3696], ["Si", 0.5, 0.5, 0.3696], ["Si", 0.6667, 0.8333, 0.3696], ["Si", 0.5, 1.0, 0.3696], ["Si", 0.6667, 0.3333, 0.3696], ["Si", 0.8333, 0.6667, 0.3696], ["Si", 0.8333, 0.1667, 0.3696], ["C", 0.1667, 0.6667, 0.3562], ["C", 0.3333, 0.0, 0.3562], ["C", 0.1667, 0.1667, 0.3562], ["C", 0.3333, 0.5, 0.3562], ["C", 0.5, 0.8333, 0.3562], ["C", 0.5, 0.3333, 0.3562], ["C", 0.6667, 0.6667, 0.3562], ["C", 0.8333, 0.0, 0.3562], ["C", 0.6667, 0.1667, 0.3562], ["C", 0.8333, 0.5, 0.3562], ["C", 0.0, 0.8333, 0.3562], ["C", 0.0, 0.3333, 0.3562], ["H", 0.1667, 0.6667, 0.3334], ["H", 0.3333, 0.0, 0.3334], ["H", 0.1667, 0.1667, 0.3334], ["H", 0.3333, 0.5, 0.3334], ["H", 0.5, 0.8333, 0.3334], ["H", 0.5, 0.3333, 0.3334], ["H", 0.6667, 0.6667, 0.3334], ["H", 0.8333, 0.0, 0.3334], ["H", 0.6667, 0.1667, 0.3334], ["H", 0.8333, 0.5, 0.3334], ["H", 0.0, 0.8333, 0.3334], ["H", 0.0, 0.3333, 0.3334], ["Si", 0.0085, 0.5073, 0.9985], ["Si", 0.1742, 0.8393, 0.9976], ["Si", 0.0103, 0.0037, 0.0004], ["Si", 0.1619, 0.329, 0.9997], ["Si", 0.3372, 0.6726, 0.0001], ["Si", 0.3394, 0.1722, 0.0028], ["Si", 0.4961, 0.4993, 0.997], ["Si", 0.6738, 0.8428, 0.9987], ["Si", 0.504, 0.0063, 0.9987], ["Si", 0.6704, 0.3375, 0.0009], ["Si", 0.8338, 0.6673, 0.9987], ["Si", 0.8347, 0.1748, 0.9981], ["C", 0.1714, 0.6734, 0.0132], ["C", 0.3366, 0.0027, 0.0139], ["C", 0.1704, 0.1693, 0.0149], ["C", 0.3317, 0.5006, 0.0126], ["C", 0.5055, 0.8389, 0.013], ["C", 0.5051, 0.3403, 0.014], ["C", 0.6661, 0.6693, 0.0118], ["C", 0.8411, 0.0075, 0.0122], ["C", 0.6683, 0.17, 0.0138], ["C", 0.838, 0.504, 0.0133], ["C", 0.0031, 0.8338, 0.0127], ["C", 0.001, 0.3373, 0.0135], ["Si", 0.1671, 0.6678, 0.0531], ["Si", 0.3337, 0.9996, 0.0536], ["Si", 0.1667, 0.167, 0.0542], ["Si", 0.3331, 0.5, 0.0529], ["Si", 0.5012, 0.8344, 0.0531], ["Si", 0.5014, 0.3353, 0.0538], ["Si", 0.6661, 0.6669, 0.0525], ["Si", 0.8347, 0.0015, 0.0529], ["Si", 0.667, 0.1671, 0.0534], ["Si", 0.8345, 0.5008, 0.0532], ["Si", 0.0006, 0.833, 0.053], ["Si", 0.9999, 0.3341, 0.0532], ["C", 0.1667, 0.5, 0.067], ["C", 0.3333, 0.8333, 0.067], ["C", 0.1667, 1.0, 0.067], ["C", 0.3333, 0.3333, 0.067], ["C", 0.5, 0.6667, 0.067], ["C", 0.5, 0.1667, 0.067], ["C", 0.6667, 0.5, 0.067], ["C", 0.8333, 0.8333, 0.067], ["C", 0.6667, 1.0, 0.067], ["C", 0.8333, 0.3333, 0.067], ["C", 0.0, 0.6667, 0.067], ["C", 0.0, 0.1667, 0.067], ["Si", 0.1667, 0.5, 0.1074], ["Si", 0.3333, 0.8333, 0.1074], ["Si", 0.1667, 1.0, 0.1074], ["Si", 0.3333, 0.3333, 0.1074], ["Si", 0.5, 0.6667, 0.1074], ["Si", 0.5, 0.1667, 0.1074], ["Si", 0.6667, 0.5, 0.1074], ["Si", 0.8333, 0.8333, 0.1074], ["Si", 0.6667, 1.0, 0.1074], ["Si", 0.8333, 0.3333, 0.1074], ["Si", 0.0, 0.6667, 0.1074], ["Si", 0.0, 0.1667, 0.1074], ["C", 0.1667, 0.6667, 0.1208], ["C", 0.3333, 0.0, 0.1208], ["C", 0.1667, 0.1667, 0.1208], ["C", 0.3333, 0.5, 0.1208], ["C", 0.5, 0.8333, 0.1208], ["C", 0.5, 0.3333, 0.1208], ["C", 0.6667, 0.6667, 0.1208], ["C", 0.8333, 0.0, 0.1208], ["C", 0.6667, 0.1667, 0.1208], ["C", 0.8333, 0.5, 0.1208], ["C", 0.0, 0.8333, 0.1208], ["C", 0.0, 0.3333, 0.1208], ["Si", 0.1667, 0.6667, 0.1611], ["Si", 0.3333, 0.0, 0.1611], ["Si", 0.1667, 0.1667, 0.1611], ["Si", 0.3333, 0.5, 0.1611], ["Si", 0.5, 0.8333, 0.1611], ["Si", 0.5, 0.3333, 0.1611], ["Si", 0.6667, 0.6667, 0.1611], ["Si", 0.8333, 0.0, 0.1611], ["Si", 0.6667, 0.1667, 0.1611], ["Si", 0.8333, 0.5, 0.1611], ["Si", 0.0, 0.8333, 0.1611], ["Si", 0.0, 0.3333, 0.1611], ["C", 1.0, 0.5, 0.1744], ["C", 0.1667, 0.8333, 0.1744], ["C", 0.0, 0.0, 0.1744], ["C", 0.1667, 0.3333, 0.1744], ["C", 0.3333, 0.6667, 0.1744], ["C", 0.3333, 0.1667, 0.1744], ["C", 0.5, 0.5, 0.1744], ["C", 0.6667, 0.8333, 0.1744], ["C", 0.5, 1.0, 0.1744], ["C", 0.6667, 0.3333, 0.1744], ["C", 0.8333, 0.6667, 0.1744], ["C", 0.8333, 0.1667, 0.1744], ["Si", 1.0, 0.5, 0.2148], ["Si", 0.1667, 0.8333, 0.2148], ["Si", 0.0, 0.0, 0.2148], ["Si", 0.1667, 0.3333, 0.2148], ["Si", 0.3333, 0.6667, 0.2148], ["Si", 0.3333, 0.1667, 0.2148], ["Si", 0.5, 0.5, 0.2148], ["Si", 0.6667, 0.8333, 0.2148], ["Si", 0.5, 1.0, 0.2148], ["Si", 0.6667, 0.3333, 0.2148], ["Si", 0.8333, 0.6667, 0.2148], ["Si", 0.8333, 0.1667, 0.2148], ["C", 0.1667, 0.6667, 0.2282], ["C", 0.3333, 0.0, 0.2282], ["C", 0.1667, 0.1667, 0.2282], ["C", 0.3333, 0.5, 0.2282], ["C", 0.5, 0.8333, 0.2282], ["C", 0.5, 0.3333, 0.2282], ["C", 0.6667, 0.6667, 0.2282], ["C", 0.8333, 0.0, 0.2282], ["C", 0.6667, 0.1667, 0.2282], ["C", 0.8333, 0.5, 0.2282], ["C", 0.0, 0.8333, 0.2282], ["C", 0.0, 0.3333, 0.2282], ["H", 0.1667, 0.6667, 0.2511], ["H", 0.3333, 0.0, 0.2511], ["H", 0.1667, 0.1667, 0.2511], ["H", 0.3333, 0.5, 0.2511], ["H", 0.5, 0.8333, 0.2511], ["H", 0.5, 0.3333, 0.2511], ["H", 0.6667, 0.6667, 0.2511], ["H", 0.8333, 0.0, 0.2511], ["H", 0.6667, 0.1667, 0.2511], ["H", 0.8333, 0.5, 0.2511], ["H", 0.0, 0.8333, 0.2511], ["H", 0.0, 0.3333, 0.2511], ["Y", 0.6579, 0.6812, 0.9365], ["Y", 0.6066, 0.0727, 0.7744], ["O", 0.6628, 0.3349, 0.6183], ["O", 0.0999, 0.5217, 0.6727], ["Y", 0.5086, 0.3156, 0.9355], ["O", 0.4877, 0.4955, 0.6192], ["O", 0.7851, 0.5441, 0.6697], ["O", 0.8502, 0.3034, 0.7839], ["Ga", 0.7684, 0.5255, 0.8874], ["Y", 0.6548, 0.9983, 0.6484], ["Y", 0.6443, 0.8365, 0.82], ["O", 0.1006, 0.065, 0.7801], ["Y", 0.0186, 0.0579, 0.7061], ["Ga", 0.2867, 0.8287, 0.8007], ["Ga", 0.6484, 0.404, 0.6951], ["N", 0.8863, 0.8646, 0.8202], ["N", 0.2595, 0.8769, 0.76], ["O", 0.3388, 0.6791, 0.9654], ["Y", 0.1233, 0.4391, 0.7145], ["O", 0.3069, 0.6522, 0.73], ["O", 0.4334, 0.5806, 0.6722], ["O", 0.6929, 0.8624, 0.9639], ["N", 0.1542, 0.6075, 0.795], ["O", 0.0366, 0.0122, 0.9654], ["Ga", 0.1745, 0.6708, 0.7552], ["O", 0.1882, 0.7174, 0.9044], ["N", 0.8074, 0.5313, 0.8039], ["N", 0.77, 0.8513, 0.6933], ["Y", 0.0063, 0.6778, 0.9344], ["N", 0.1855, 0.8508, 0.9608], ["Y", 0.1781, 0.0745, 0.8246], ["O", 0.099, 0.1006, 0.865], ["Ga", 0.9518, 0.4707, 0.8091], ["Y", 0.1346, 0.6746, 0.8606], ["O", 0.1347, 0.2632, 0.6805], ["N", 0.1647, 0.9177, 0.6747], ["N", 0.5005, 0.0202, 0.622], ["N", 0.4815, 0.4879, 0.9605], ["N", 0.9308, 0.8523, 0.7445], ["Ga", 0.8181, 0.4928, 0.6354], ["O", 0.204, 0.3573, 0.7493], ["Y", 0.3962, 0.3312, 0.7486], ["Ga", 0.136, 0.9466, 0.7536], ["Ga", 0.8749, 0.6882, 0.8278], ["N", 0.6389, 0.5212, 0.7269], ["N", 0.3235, 0.1664, 0.622], ["O", 0.238, 0.1062, 0.7273], ["Y", 0.8358, 0.7928, 0.6509], ["O", 0.8665, 0.846, 0.9168], ["O", 0.3986, 0.3942, 0.79], ["Y", 0.3356, 0.3414, 0.6548], ["Y", 0.5534, 0.3921, 0.8164], ["N", 0.0147, 0.5153, 0.9623], ["O", 0.9771, 0.4882, 0.6195], ["Ga", 0.21, 0.0274, 0.9461], ["O", 0.3295, 0.6659, 0.6197], ["O", 0.4628, 0.6882, 0.9152], ["O", 0.9698, 0.4388, 0.8473], ["Ga", 0.662, 0.0094, 0.8889], ["Y", 0.8921, 0.9009, 0.8735], ["Ga", 0.8469, 0.3539, 0.9484], ["Y", 0.785, 0.4476, 0.7567], ["O", 0.2628, 0.5568, 0.8531], ["N", 0.3166, 0.1156, 0.9132], ["O", 0.7862, 0.0027, 0.7825], ["N", 0.592, 0.4957, 0.8984], ["O", 0.9322, 0.1883, 0.7282], ["N", 0.991, 0.9781, 0.6236], ["Y", 0.2841, 0.4864, 0.9394], ["Y", 0.2214, 0.7372, 0.6551], ["O", 0.1157, 0.2884, 0.8186], ["O", 0.4382, 0.8725, 0.6772], ["N", 0.4833, 0.8898, 0.8033], ["N", 0.4831, 0.2478, 0.6759], ["O", 0.6746, 0.34, 0.9658], ["Y", 0.005, 0.225, 0.7758], ["Y", 0.0019, 0.3169, 0.6488], ["O", 0.7184, 0.3053, 0.7184], ["O", 0.0057, 0.5325, 0.7379], ["O", 0.2595, 0.3703, 0.8941], ["O", 0.5902, 0.0027, 0.7279], ["Ga", 0.7742, 0.721, 0.7207], ["N", 0.66, 0.815, 0.6236], ["Y", 0.2988, 0.5131, 0.809], ["O", 0.8283, 0.664, 0.9639], ["Ga", 0.4925, 0.1763, 0.6386], ["O", 0.1754, 0.3408, 0.62], ["O", 0.8296, 0.6498, 0.6164], ["O", 0.3457, 0.1792, 0.9685], ["Ga", 0.2858, 0.2075, 0.8835], ["O", 0.1925, 0.8703, 0.8299], ["Ga", 0.895, 0.9067, 0.781], ["Y", 0.3841, 0.8466, 0.9328], ["O", 0.554, 0.2629, 0.7749], ["O", 0.836, 0.4407, 0.9133], ["Ga", 0.7585, 0.1581, 0.7128], ["O", 0.8743, 0.109, 0.8912], ["N", 0.8278, 0.1826, 0.962], ["O", 0.6618, 0.8503, 0.866], ["O", 0.3796, 0.2447, 0.8468], ["Ga", 0.486, 0.6558, 0.6365], ["Y", 0.5081, 0.7678, 0.7075], ["Y", 0.3643, 0.0259, 0.7019], ["O", 0.5339, 0.6003, 0.8281], ["Ga", 0.1625, 0.9904, 0.6382], ["O", 0.5005, 0.0069, 0.9646], ["Y", 0.0654, 0.3091, 0.8636], ["Y", 0.4629, 0.5876, 0.8751], ["N", 0.9125, 0.6808, 0.8669], ["Y", 0.8925, 0.0504, 0.939], ["O", 0.8278, 0.1637, 0.6188], ["O", 0.8069, 0.1735, 0.6751], ["O", 0.1614, 0.8264, 0.6179], ["O", 0.1472, 0.3078, 0.9654]]}, "structure_after_r2scan": {"lattice_angstrom": [[9.228, 5.328, 0.0], [-9.228, 5.328, 0.0], [0.0, 0.0, 46.89]], "sites_fractional": [["Si", 0.9955, 0.4955, 0.5843], ["Si", 0.1631, 0.8303, 0.5837], ["Si", 0.9946, 0.9961, 0.5873], ["Si", 0.1674, 0.3318, 0.5853], ["Si", 0.33, 0.6653, 0.5842], ["Si", 0.3264, 0.1632, 0.5851], ["Si", 0.4971, 0.4961, 0.5838], ["Si", 0.6639, 0.8293, 0.5861], ["Si", 0.496, 0.0013, 0.5859], ["Si", 0.663, 0.3294, 0.5825], ["Si", 0.8315, 0.6636, 0.582], ["Si", 0.8294, 0.1634, 0.5845], ["C", 0.1627, 0.6626, 0.5715], ["C", 0.3292, 0.998, 0.571], ["C", 0.1614, 0.1635, 0.5718], ["C", 0.3318, 0.4992, 0.5711], ["C", 0.4978, 0.8328, 0.5722], ["C", 0.4958, 0.3295, 0.5711], ["C", 0.6638, 0.6639, 0.571], ["C", 0.8295, 0.9962, 0.5722], ["C", 0.6643, 0.1646, 0.5705], ["C", 0.8308, 0.4961, 0.5702], ["C", 0.9975, 0.8319, 0.5708], ["C", 0.9991, 0.3312, 0.5718], ["Si", 0.166, 0.6658, 0.5308], ["Si", 0.3328, 0.9999, 0.531], ["Si", 0.1653, 0.1655, 0.5314], ["Si", 0.333, 0.4998, 0.5308], ["Si", 0.5001, 0.8337, 0.5314], ["Si", 0.4987, 0.3323, 0.5307], ["Si", 0.6659, 0.6667, 0.5307], ["Si", 0.8327, 0.9989, 0.5315], ["Si", 0.666, 0.1658, 0.5307], ["Si", 0.8331, 0.499, 0.5302], ["Si", 0.9999, 0.8341, 0.5308], ["Si", 0.0001, 0.3328, 0.5311], ["C", 0.1667, 0.5, 0.5174], ["C", 0.3333, 0.8333, 0.5174], ["C", 0.1667, 1.0, 0.5174], ["C", 0.3333, 0.3333, 0.5174], ["C", 0.5, 0.6667, 0.5174], ["C", 0.5, 0.1667, 0.5174], ["C", 0.6667, 0.5, 0.5174], ["C", 0.8333, 0.8333, 0.5174], ["C", 0.6667, 1.0, 0.5174], ["C", 0.8333, 0.3333, 0.5174], ["C", 0.0, 0.6667, 0.5174], ["C", 0.0, 0.1667, 0.5174], ["Si", 0.1667, 0.5, 0.477], ["Si", 0.3333, 0.8333, 0.477], ["Si", 0.1667, 1.0, 0.477], ["Si", 0.3333, 0.3333, 0.477], ["Si", 0.5, 0.6667, 0.477], ["Si", 0.5, 0.1667, 0.477], ["Si", 0.6667, 0.5, 0.477], ["Si", 0.8333, 0.8333, 0.477], ["Si", 0.6667, 1.0, 0.477], ["Si", 0.8333, 0.3333, 0.477], ["Si", 0.0, 0.6667, 0.477], ["Si", 0.0, 0.1667, 0.477], ["C", 0.1667, 0.6667, 0.4636], ["C", 0.3333, 0.0, 0.4636], ["C", 0.1667, 0.1667, 0.4636], ["C", 0.3333, 0.5, 0.4636], ["C", 0.5, 0.8333, 0.4636], ["C", 0.5, 0.3333, 0.4636], ["C", 0.6667, 0.6667, 0.4636], ["C", 0.8333, 0.0, 0.4636], ["C", 0.6667, 0.1667, 0.4636], ["C", 0.8333, 0.5, 0.4636], ["C", 0.0, 0.8333, 0.4636], ["C", 0.0, 0.3333, 0.4636], ["Si", 0.1667, 0.6667, 0.4233], ["Si", 0.3333, 0.0, 0.4233], ["Si", 0.1667, 0.1667, 0.4233], ["Si", 0.3333, 0.5, 0.4233], ["Si", 0.5, 0.8333, 0.4233], ["Si", 0.5, 0.3333, 0.4233], ["Si", 0.6667, 0.6667, 0.4233], ["Si", 0.8333, 0.0, 0.4233], ["Si", 0.6667, 0.1667, 0.4233], ["Si", 0.8333, 0.5, 0.4233], ["Si", 0.0, 0.8333, 0.4233], ["Si", 0.0, 0.3333, 0.4233], ["C", 1.0, 0.5, 0.41], ["C", 0.1667, 0.8333, 0.41], ["C", 0.0, 0.0, 0.41], ["C", 0.1667, 0.3333, 0.41], ["C", 0.3333, 0.6667, 0.41], ["C", 0.3333, 0.1667, 0.41], ["C", 0.5, 0.5, 0.41], ["C", 0.6667, 0.8333, 0.41], ["C", 0.5, 1.0, 0.41], ["C", 0.6667, 0.3333, 0.41], ["C", 0.8333, 0.6667, 0.41], ["C", 0.8333, 0.1667, 0.41], ["Si", 1.0, 0.5, 0.3696], ["Si", 0.1667, 0.8333, 0.3696], ["Si", 0.0, 0.0, 0.3696], ["Si", 0.1667, 0.3333, 0.3696], ["Si", 0.3333, 0.6667, 0.3696], ["Si", 0.3333, 0.1667, 0.3696], ["Si", 0.5, 0.5, 0.3696], ["Si", 0.6667, 0.8333, 0.3696], ["Si", 0.5, 1.0, 0.3696], ["Si", 0.6667, 0.3333, 0.3696], ["Si", 0.8333, 0.6667, 0.3696], ["Si", 0.8333, 0.1667, 0.3696], ["C", 0.1667, 0.6667, 0.3562], ["C", 0.3333, 0.0, 0.3562], ["C", 0.1667, 0.1667, 0.3562], ["C", 0.3333, 0.5, 0.3562], ["C", 0.5, 0.8333, 0.3562], ["C", 0.5, 0.3333, 0.3562], ["C", 0.6667, 0.6667, 0.3562], ["C", 0.8333, 0.0, 0.3562], ["C", 0.6667, 0.1667, 0.3562], ["C", 0.8333, 0.5, 0.3562], ["C", 0.0, 0.8333, 0.3562], ["C", 0.0, 0.3333, 0.3562], ["H", 0.1667, 0.6667, 0.3334], ["H", 0.3333, 0.0, 0.3334], ["H", 0.1667, 0.1667, 0.3334], ["H", 0.3333, 0.5, 0.3334], ["H", 0.5, 0.8333, 0.3334], ["H", 0.5, 0.3333, 0.3334], ["H", 0.6667, 0.6667, 0.3334], ["H", 0.8333, 0.0, 0.3334], ["H", 0.6667, 0.1667, 0.3334], ["H", 0.8333, 0.5, 0.3334], ["H", 0.0, 0.8333, 0.3334], ["H", 0.0, 0.3333, 0.3334], ["Si", 0.0088, 0.5068, 0.9986], ["Si", 0.1731, 0.8371, 0.9975], ["Si", 0.0101, 0.0034, 0.0], ["Si", 0.1635, 0.33, 0.9997], ["Si", 0.3372, 0.6708, 0.9996], ["Si", 0.3388, 0.1712, 0.0026], ["Si", 0.4973, 0.4979, 0.9967], ["Si", 0.6736, 0.8402, 0.9982], ["Si", 0.5032, 0.0042, 0.9984], ["Si", 0.6702, 0.3359, 0.0007], ["Si", 0.835, 0.6668, 0.9985], ["Si", 0.8353, 0.1721, 0.9984], ["C", 0.1712, 0.6713, 0.0132], ["C", 0.3353, 0.0009, 0.0138], ["C", 0.1695, 0.1681, 0.0147], ["C", 0.3318, 0.4996, 0.0126], ["C", 0.5047, 0.8366, 0.0126], ["C", 0.5043, 0.3379, 0.0139], ["C", 0.6659, 0.6673, 0.0117], ["C", 0.8398, 0.0045, 0.0122], ["C", 0.6669, 0.1676, 0.0136], ["C", 0.8359, 0.5021, 0.0134], ["C", 0.0021, 0.8326, 0.0126], ["C", 0.0001, 0.3357, 0.0137], ["Si", 0.1674, 0.6679, 0.0532], ["Si", 0.3337, 0.9996, 0.0535], ["Si", 0.167, 0.1672, 0.0541], ["Si", 0.3336, 0.5002, 0.053], ["Si", 0.5012, 0.8342, 0.053], ["Si", 0.5016, 0.3352, 0.0537], ["Si", 0.6664, 0.6668, 0.0525], ["Si", 0.8348, 0.0013, 0.0529], ["Si", 0.667, 0.1668, 0.0535], ["Si", 0.8347, 0.5008, 0.0534], ["Si", 0.0008, 0.8332, 0.053], ["Si", 1.0, 0.3342, 0.0535], ["C", 0.1667, 0.5, 0.067], ["C", 0.3333, 0.8333, 0.067], ["C", 0.1667, 1.0, 0.067], ["C", 0.3333, 0.3333, 0.067], ["C", 0.5, 0.6667, 0.067], ["C", 0.5, 0.1667, 0.067], ["C", 0.6667, 0.5, 0.067], ["C", 0.8333, 0.8333, 0.067], ["C", 0.6667, 1.0, 0.067], ["C", 0.8333, 0.3333, 0.067], ["C", 0.0, 0.6667, 0.067], ["C", 0.0, 0.1667, 0.067], ["Si", 0.1667, 0.5, 0.1074], ["Si", 0.3333, 0.8333, 0.1074], ["Si", 0.1667, 1.0, 0.1074], ["Si", 0.3333, 0.3333, 0.1074], ["Si", 0.5, 0.6667, 0.1074], ["Si", 0.5, 0.1667, 0.1074], ["Si", 0.6667, 0.5, 0.1074], ["Si", 0.8333, 0.8333, 0.1074], ["Si", 0.6667, 1.0, 0.1074], ["Si", 0.8333, 0.3333, 0.1074], ["Si", 0.0, 0.6667, 0.1074], ["Si", 0.0, 0.1667, 0.1074], ["C", 0.1667, 0.6667, 0.1208], ["C", 0.3333, 0.0, 0.1208], ["C", 0.1667, 0.1667, 0.1208], ["C", 0.3333, 0.5, 0.1208], ["C", 0.5, 0.8333, 0.1208], ["C", 0.5, 0.3333, 0.1208], ["C", 0.6667, 0.6667, 0.1208], ["C", 0.8333, 0.0, 0.1208], ["C", 0.6667, 0.1667, 0.1208], ["C", 0.8333, 0.5, 0.1208], ["C", 0.0, 0.8333, 0.1208], ["C", 0.0, 0.3333, 0.1208], ["Si", 0.1667, 0.6667, 0.1611], ["Si", 0.3333, 0.0, 0.1611], ["Si", 0.1667, 0.1667, 0.1611], ["Si", 0.3333, 0.5, 0.1611], ["Si", 0.5, 0.8333, 0.1611], ["Si", 0.5, 0.3333, 0.1611], ["Si", 0.6667, 0.6667, 0.1611], ["Si", 0.8333, 0.0, 0.1611], ["Si", 0.6667, 0.1667, 0.1611], ["Si", 0.8333, 0.5, 0.1611], ["Si", 0.0, 0.8333, 0.1611], ["Si", 0.0, 0.3333, 0.1611], ["C", 1.0, 0.5, 0.1744], ["C", 0.1667, 0.8333, 0.1744], ["C", 0.0, 0.0, 0.1744], ["C", 0.1667, 0.3333, 0.1744], ["C", 0.3333, 0.6667, 0.1744], ["C", 0.3333, 0.1667, 0.1744], ["C", 0.5, 0.5, 0.1744], ["C", 0.6667, 0.8333, 0.1744], ["C", 0.5, 1.0, 0.1744], ["C", 0.6667, 0.3333, 0.1744], ["C", 0.8333, 0.6667, 0.1744], ["C", 0.8333, 0.1667, 0.1744], ["Si", 1.0, 0.5, 0.2148], ["Si", 0.1667, 0.8333, 0.2148], ["Si", 0.0, 0.0, 0.2148], ["Si", 0.1667, 0.3333, 0.2148], ["Si", 0.3333, 0.6667, 0.2148], ["Si", 0.3333, 0.1667, 0.2148], ["Si", 0.5, 0.5, 0.2148], ["Si", 0.6667, 0.8333, 0.2148], ["Si", 0.5, 1.0, 0.2148], ["Si", 0.6667, 0.3333, 0.2148], ["Si", 0.8333, 0.6667, 0.2148], ["Si", 0.8333, 0.1667, 0.2148], ["C", 0.1667, 0.6667, 0.2282], ["C", 0.3333, 0.0, 0.2282], ["C", 0.1667, 0.1667, 0.2282], ["C", 0.3333, 0.5, 0.2282], ["C", 0.5, 0.8333, 0.2282], ["C", 0.5, 0.3333, 0.2282], ["C", 0.6667, 0.6667, 0.2282], ["C", 0.8333, 0.0, 0.2282], ["C", 0.6667, 0.1667, 0.2282], ["C", 0.8333, 0.5, 0.2282], ["C", 0.0, 0.8333, 0.2282], ["C", 0.0, 0.3333, 0.2282], ["H", 0.1667, 0.6667, 0.2511], ["H", 0.3333, 0.0, 0.2511], ["H", 0.1667, 0.1667, 0.2511], ["H", 0.3333, 0.5, 0.2511], ["H", 0.5, 0.8333, 0.2511], ["H", 0.5, 0.3333, 0.2511], ["H", 0.6667, 0.6667, 0.2511], ["H", 0.8333, 0.0, 0.2511], ["H", 0.6667, 0.1667, 0.2511], ["H", 0.8333, 0.5, 0.2511], ["H", 0.0, 0.8333, 0.2511], ["H", 0.0, 0.3333, 0.2511], ["Y", 0.6587, 0.6724, 0.9353], ["Y", 0.6126, 0.0655, 0.7743], ["O", 0.6631, 0.334, 0.6185], ["O", 0.1054, 0.5131, 0.6743], ["Y", 0.5066, 0.3061, 0.9349], ["O", 0.49, 0.4946, 0.6192], ["O", 0.7868, 0.5362, 0.6707], ["O", 0.8516, 0.2878, 0.7846], ["Ga", 0.7718, 0.5136, 0.8865], ["Y", 0.6547, 0.9973, 0.6479], ["Y", 0.6371, 0.8147, 0.8181], ["O", 0.0925, 0.0444, 0.7798], ["Y", 0.0239, 0.04, 0.7038], ["Ga", 0.2893, 0.8226, 0.8014], ["Ga", 0.65, 0.392, 0.6959], ["N", 0.8741, 0.8444, 0.8201], ["N", 0.2621, 0.8648, 0.7605], ["O", 0.3371, 0.6739, 0.9649], ["Y", 0.1343, 0.429, 0.7157], ["O", 0.3164, 0.6416, 0.7314], ["O", 0.4369, 0.5811, 0.672], ["O", 0.6925, 0.8561, 0.9633], ["N", 0.1605, 0.5977, 0.7967], ["O", 0.034, 0.0119, 0.9649], ["Ga", 0.1823, 0.6585, 0.7565], ["O", 0.1894, 0.7048, 0.9044], ["N", 0.8127, 0.5185, 0.8045], ["N", 0.7698, 0.8393, 0.6938], ["Y", 0.0057, 0.6776, 0.9326], ["N", 0.1817, 0.8442, 0.9607], ["Y", 0.1989, 0.0928, 0.8226], ["O", 0.1054, 0.0899, 0.8645], ["Ga", 0.9557, 0.4576, 0.8091], ["Y", 0.1403, 0.6632, 0.8594], ["O", 0.1432, 0.2589, 0.6815], ["N", 0.1519, 0.9245, 0.6759], ["N", 0.4993, 0.0165, 0.6221], ["N", 0.4818, 0.4834, 0.9604], ["N", 0.9299, 0.83, 0.7445], ["Ga", 0.8186, 0.4904, 0.6356], ["O", 0.2195, 0.366, 0.7566], ["Y", 0.3927, 0.3055, 0.7518], ["Ga", 0.1332, 0.9279, 0.7538], ["Ga", 0.8858, 0.68, 0.8273], ["N", 0.6395, 0.5064, 0.728], ["N", 0.324, 0.165, 0.6221], ["O", 0.2407, 0.0978, 0.7288], ["Y", 0.8332, 0.7913, 0.6503], ["O", 0.873, 0.8361, 0.9163], ["O", 0.3595, 0.3045, 0.7964], ["Y", 0.3404, 0.341, 0.6548], ["Y", 0.5592, 0.3752, 0.8177], ["N", 0.0103, 0.5127, 0.9626], ["O", 0.9812, 0.4897, 0.6204], ["Ga", 0.208, 0.0213, 0.9464], ["O", 0.3281, 0.6632, 0.6199], ["O", 0.4644, 0.6779, 0.9139], ["O", 0.9715, 0.4254, 0.8477], ["Ga", 0.6558, 0.9836, 0.8857], ["Y", 0.8971, 0.8882, 0.8716], ["Ga", 0.8454, 0.3508, 0.9482], ["Y", 0.791, 0.4402, 0.7565], ["O", 0.2611, 0.5304, 0.8524], ["N", 0.3188, 0.0982, 0.9136], ["O", 0.7823, 0.9839, 0.7817], ["N", 0.5989, 0.4898, 0.8992], ["O", 0.9466, 0.1827, 0.7285], ["N", 0.9894, 0.98, 0.6239], ["Y", 0.2866, 0.4829, 0.938], ["Y", 0.2153, 0.7241, 0.6546], ["O", 0.1034, 0.2612, 0.8194], ["O", 0.4269, 0.865, 0.6778], ["N", 0.4879, 0.8913, 0.805], ["N", 0.485, 0.2396, 0.676], ["O", 0.6733, 0.335, 0.9656], ["Y", 0.9983, 0.2028, 0.7755], ["Y", 0.0054, 0.3108, 0.6494], ["O", 0.7248, 0.2944, 0.7186], ["O", 0.0143, 0.5182, 0.7392], ["O", 0.2602, 0.3544, 0.8959], ["O", 0.6012, 0.9932, 0.7282], ["Ga", 0.7735, 0.7057, 0.7199], ["N", 0.6593, 0.8151, 0.6237], ["Y", 0.2884, 0.4761, 0.8067], ["O", 0.8291, 0.6589, 0.9639], ["Ga", 0.4933, 0.1748, 0.6379], ["O", 0.1773, 0.3391, 0.6203], ["O", 0.829, 0.6472, 0.6169], ["O", 0.3417, 0.1763, 0.9683], ["Ga", 0.2851, 0.1901, 0.8842], ["O", 0.1881, 0.8622, 0.8295], ["Ga", 0.8919, 0.8861, 0.7808], ["Y", 0.3832, 0.8413, 0.932], ["O", 0.5648, 0.2586, 0.7748], ["O", 0.8413, 0.4333, 0.9132], ["Ga", 0.7694, 0.1496, 0.7133], ["O", 0.869, 0.0882, 0.89], ["N", 0.8296, 0.1791, 0.962], ["O", 0.6572, 0.8254, 0.8645], ["O", 0.3963, 0.2433, 0.8505], ["Ga", 0.4861, 0.6536, 0.6359], ["Y", 0.51, 0.7644, 0.707], ["Y", 0.3595, 0.0188, 0.7005], ["O", 0.5229, 0.5726, 0.8237], ["Ga", 0.1609, 0.9906, 0.6379], ["O", 0.5001, 0.0046, 0.9641], ["Y", 0.0655, 0.2959, 0.8638], ["Y", 0.4629, 0.57, 0.8738], ["N", 0.92, 0.6702, 0.8671], ["Y", 0.884, 0.0356, 0.9373], ["O", 0.8267, 0.1644, 0.6192], ["O", 0.8168, 0.1592, 0.6759], ["O", 0.1604, 0.8257, 0.6187], ["O", 0.1459, 0.312, 0.9656]]}, "definitions": "The barrier for holes is the channel's valence edge less the insulator's, and that for electrons is the insulator's conduction edge less the channel's. By our own rule, the glass's valence edge passes over one filled level for every 20 anions, which in oxides usually puts it 0.2 to 0.7 eV under the highest, and with nitrogen can put it further. Its conduction edge passes over up to as many empty levels that are spread over fewer than ten atoms.", "run_times": ["r²SCAN and HSE06 on the channel's crystal (8 atoms): 8 s on 16 vCPUs (Intel Xeon).", "melt, quench and vibrations of the glass with PET-MAD, 6 runs (115 atoms): 1,914 to 2,595 s each on 4 vCPUs (AMD EPYC).", "r²SCAN relaxation of the glass in the DFT code, 6 runs (115 atoms): 233 to 635 s each on 16 vCPUs (Intel Xeon).", "levels of the glass in the DFT code, once with HSE06 and twice with dielectric-dependent PBE0, 6 runs (115 atoms): 401 to 928 s each on 16 vCPUs (Intel Xeon).", "melt and quench of the insulator on the channel with PET-MAD, 10 runs (282 atoms): 1,161 to 1,772 s each on 16 vCPUs (AMD EPYC).", "r²SCAN relaxation of the stack in the DFT code, 10 runs (378 atoms): 266 to 667 s each on 16 vCPUs (Intel Xeon)."]}